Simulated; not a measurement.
{"formula": "Ba2ThCd2Sb4", "space_group": "C2/m", "property": "band gap", "method": {"name": "HSE06, without phonons or spin–orbit coupling, but for the values that name the coupling", "program": "dft", "known_error": "In our tests on 27 semiconductors to which it gave under 1 eV, HSE06 missed the measured gap by 0.2 eV on average."}, "notes": ["HSE06's band edges were sought on its k-mesh, at points where the ground state's bands lie at or near their edges, and where its own levels pointed to a narrower gap. So a place that symmetry doesn't fix is usually taken from those bands, and is only rough.", "The change that spin–orbit coupling makes to the gap is from HSE06 made self-consistent with it.", "In our tests on 16 gaps under 4 eV, HSE06 with the coupling was 0.2 eV narrower than measured on average, and it can be 1 eV narrower in an ionic crystal.", "Coordinates of k are in the reciprocal axes of the conventional cell."], "structure": {"cell": {"a": 16.736, "b": 4.588, "c": 8.314, "beta": 110.35}, "sites": [["Ba", "4i", 0.1301, 0, 0.5754], ["Th", "2a", 0, 0, 0], ["Cd", "4i", 0.3235, 0, 0.0091], ["Sb", "4i", 0.2044, 0, 0.212], ["Sb", "4i", 0.4903, 0, 0.2574]], "relaxed_in": "r²SCAN+rVV10", "starting_structure": "a calculated one from the Alexandria database"}, "values": {"band_gap_eV": 0.27, "gap_type": "indirect", "valence_top_at": "near k = (0, 0.17, 0)", "conduction_bottom_at": "Γ", "least_direct_gap_eV": 0.44, "least_direct_gap_at": "Γ", "band_gap_with_spin_orbit_eV": 0.22, "gap_type_with_spin_orbit": "indirect, but nearly direct", "least_direct_gap_with_spin_orbit_eV": 0.25}, "ground_state": {"method": "r²SCAN+rVV10", "program": "dft", "energy_above_hull_meV_per_atom": 0, "band_gap_eV": 0.24, "band_gap_with_spin_orbit_eV": 0.2, "magnetic_order": "none"}, "notes_on_the_results": {"notes": ["At their nearest, the two edges' k-points lie 0.24 Å⁻¹ apart.", "The coupling changes the ground state's gap by at most a third, and on average narrows its direct gaps by under a third of the least one, so the bands are taken not to be inverted by it."]}, "run_times": {"this_property": ["HSE06 single point with band energies, 6 runs (9 atoms, bands at 5 k-points): from 19 s (16 k-points) to 63 s (72 k-points) on 16 vCPUs, summing to 3.2 min.", "HSE06+SOC single point with band energies, 3 runs (9 atoms, 36 k-points): from 2.3 min (bands at 1 k-point) to 3.8 min (bands at 5 k-points) on 32 vCPUs, summing to 9.7 min.", "Together these used 6.0 vCPU-hours."]}}